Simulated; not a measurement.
{"material": "amorphous As₁₅Ge₆S₇₉", "nominal_atomic_percent": {"As": 15.0, "Ge": 6.0, "S": 79.0}, "how_its_cells_were_made": "A learned potential (a NEP) cooled 6 melts of about 100 atoms (starting temperature 1200 K) at 0.7 K/ps, under 0.3 GPa, and another, PET-MAD, annealed them. VASP, in r²SCAN+rVV10 without spin, then relaxed each glass's atoms and volume at 0 K. The melts were cooled under a load, which was chosen to bring six trial glasses near their measured densities. So fast a quench leaves more disorder than a real glass has, and the composition may really crystallise or unmix.", "cell": "Number 1 of 6. One cell's values scatter about the glass's.", "atoms_in_the_cell": {"As": 16, "Ge": 6, "S": 82}, "structure": {"method": "A learned potential's quench, last relaxed in r²SCAN+rVV10 by our DFT code.", "cubic_cell_side_angstrom": 14.137, "positions_angstrom": {"As": [[3.53, 8.87, 1.77], [6.48, 0.15, 2.62], [7.98, 4.5, 13.77], [5.45, 10.29, 8.92], [8.3, 8.48, 8.05], [5.59, 7.82, 13.58], [0.87, 1.79, 12.42], [0.36, 8.72, 10.03], [11.91, 9.7, 11.56], [3.32, 7.36, 4.47], [3.83, 3.83, 13.89], [3.94, 5.71, 10.09], [10.54, 2.23, 1.62], [12.09, 1.25, 8.47], [4.43, 0.71, 11.69], [13.36, 10.86, 0.89]], "Ge": [[2.77, 11.62, 8.23], [9.84, 12.38, 11.42], [11.18, 4.24, 12.99], [7.12, 13.55, 5.67], [9.5, 13.47, 8.23], [7.76, 6.82, 11.18]], "S": [[6.53, 1.25, 4.55], [11.93, 11.98, 12.03], [2.98, 3.55, 10.46], [0.81, 4.01, 13.2], [0.57, 10.73, 2.73], [0.77, 13.76, 9.91], [3.74, 9.54, 3.94], [1.75, 12.19, 6.31], [13.56, 6.51, 4.24], [13.66, 6.44, 7.97], [10.95, 0.16, 6.81], [8.45, 12.23, 13.17], [3.42, 9.5, 8.14], [4.12, 6.75, 2.41], [11.66, 6.7, 7.54], [13.28, 7.49, 1.06], [12.12, 12.86, 3.5], [0.23, 0.47, 0.01], [2.77, 1.58, 3.63], [2.74, 12.77, 1.23], [3.33, 0.83, 5.47], [13.79, 4.47, 4.18], [6.87, 7.06, 9.13], [12.8, 1.78, 11.65], [9.32, 3.03, 12.7], [10.06, 11.32, 8.32], [13.06, 2.69, 6.94], [5.37, 3.76, 1.49], [1.43, 13.0, 13.74], [6.66, 5.05, 11.95], [5.5, 12.28, 3.27], [9.6, 8.42, 5.01], [6.59, 11.93, 12.27], [12.54, 9.66, 9.38], [6.04, 2.89, 9.55], [0.44, 7.31, 2.65], [13.02, 0.58, 3.43], [4.06, 8.49, 11.95], [7.4, 14.02, 7.8], [1.45, 11.85, 10.05], [12.05, 3.77, 0.85], [2.76, 6.13, 8.22], [4.78, 12.49, 8.6], [9.99, 6.57, 10.9], [14.06, 9.25, 12.2], [4.92, 2.03, 8.17], [2.9, 3.63, 3.93], [2.81, 6.87, 11.73], [10.67, 6.45, 12.85], [9.08, 10.75, 10.06], [6.8, 9.95, 7.13], [11.21, 3.55, 6.61], [4.14, 5.37, 6.89], [2.84, 2.75, 8.66], [6.42, 1.56, 11.16], [12.42, 3.74, 11.18], [8.09, 7.45, 2.28], [1.43, 12.6, 2.79], [6.72, 2.75, 0.33], [8.66, 13.59, 2.72], [1.4, 4.11, 5.23], [9.92, 6.62, 2.07], [5.51, 9.6, 0.83], [1.83, 3.98, 0.83], [5.33, 12.27, 5.34], [8.36, 9.13, 3.58], [8.54, 7.13, 6.24], [5.36, 13.29, 13.16], [1.66, 0.13, 6.43], [13.86, 6.51, 10.02], [12.05, 9.08, 1.52], [8.8, 12.58, 4.53], [9.0, 3.58, 2.71], [10.06, 5.13, 3.51], [13.32, 13.49, 8.52], [3.62, 1.57, 13.69], [11.5, 1.93, 3.66], [10.83, 4.89, 8.1], [9.66, 0.17, 10.3], [5.05, 6.93, 5.9], [11.72, 12.36, 1.56], [7.51, 8.52, 12.61]]}}, "density": {"method": "The volume that VASP's r²SCAN+rVV10 gave after the learned potential's quench.", "known_error": "It was about 4% under the measured density in 32 chalcogenide glasses and films.", "g_per_cm3": 2.51}, "thermal_conductivity": {"method": "Calculated by the harmonic theory of Allen and Feldman, in r²SCAN+rVV10 without spin, by our plane-wave PAW DFT code. That relaxed the cell's atoms again at its volume, to 0.003 eV/Å, and found its force constants by perturbation theory, at 300 eV and Γ. They were interpolated to 4×4×4 wavevectors, with the long-ranged forces of the Born charges. A mode's diffusivity sums its couplings to the others by the heat flux, and we gave that sum's delta function a Gaussian's standard deviation of 0.58 meV, which is four spacings of the lower half of the modes. The modes have Bose–Einstein statistics, and the structure is frozen at every temperature. Anharmonicity, the long free paths of sound waves, any electrons' heat and a film's interfaces are left out.", "known_error": "It usually reads low, and it failed its check on changes. For about 35 chalcogenide glasses and films at room temperature, it gave a median of about 0.75 of the measured value, and 0.6 to 1.15 for eight in ten. Most bulk selenides read about 0.7, as did Ge₂Sb₂Te₅, the best-measured film, while one laboratory's films and two Te-rich glasses mostly read high. It followed the changes among bulk Ge–Ga–Se glasses, but among like tellurides it did worse than assuming none. Other temperatures are unchecked, and many such glasses soften or crystallise below 600 K.", "at_300_k_w_per_m_k": 0.162, "along_x_y_and_z_at_300_k_w_per_m_k": [0.174, 0.167, 0.145], "by_temperature_w_per_m_k": {"100 K": 0.14, "150 K": 0.151, "200 K": 0.157, "250 K": 0.16, "300 K": 0.162, "400 K": 0.164, "500 K": 0.165, "600 K": 0.165}}, "dielectric_response": {"method": "Perturbation theory in r²SCAN+rVV10 by our DFT code, on one shifted k-point, with the ions' part from the harmonic modes at Γ. One soft mode can dominate that part in a cell.", "known_error": "These weren't checked against measurements, and defect levels in a quenched cell's gap can inflate them. In 99 chalcogenide cells the electronic constant was a median 6% above that of a method in VASP, and the static one 9%.", "electronic_dielectric_constant": 5.04, "static_dielectric_constant": 6.15, "mean_born_charges_e": {"As": 1.79, "Ge": 2.51, "S": -0.53}}, "run_times": ["r²SCAN+rVV10 relaxation, perturbation theory with a field and Allen–Feldman sums in our DFT code (104 atoms): 614 s on 16 vCPUs (AMD EPYC)."]}